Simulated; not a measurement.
{"formula": "TeSe", "space_group": "Pmmn", "property": "orbital make-up of the electronic states", "method": {"name": "r²SCAN+rVV10, with Löwdin's projections of the states", "program": "our DFT code", "known_error": "In our tests on 61 crystals, our DFT code and VASP agreed within 0.05 eV on a centre and 1 point on a share nine times in ten, but another choice of orbitals often changes a share by 10 to 60% of itself, and typically moves a centre by 0.1 eV, or by 0.3 for an early metal's d and 0.7 for a metal's p."}, "notes": ["Our DFT code projects the states on free atoms' orbitals, made orthogonal by Löwdin's method, and our own script averages over energy, so counts and shares are approximate.", "A shell's centre is the mean energy of the middle 80% of its filled states, over all its element's atoms, and its marks are the means around their 10% and 90% points. Its count includes its share of the bonds, so a formally empty shell has one too.", "Energies are from the Fermi level, and states are counted down to −17 eV. A shell may have gaps between its marks, so its centre is a mean and needn't be a level. Weight in a distant band can pull a mark far out, and the centre too.", "Densities of states are of both spins, and are converged to about 5%, except beside narrow peaks and in dips. Those at the Fermi level are averaged over about 0.1 eV, so beside a steep edge they take in its tail.", "The rest of the states lies in shells that aren't named, such as most elements' outer s, or in no orbital, as between the atoms.", "These states are calculated without spin–orbit coupling, which would split Se 4p and Te 5p."], "caution": "Some of these results are doubtful; see the notes after them.", "values": {"filled_shells": {"Te 5s": {"electrons_per_atom": 1.9, "centre_eV": -11.07, "lower_mark_eV": -14.5, "upper_mark_eV": -6.4}, "Te 5p": {"electrons_per_atom": 3.8, "centre_eV": -2.81, "lower_mark_eV": -7.0, "upper_mark_eV": -0.5}, "Se 4p": {"electrons_per_atom": 4.3, "centre_eV": -3.16, "lower_mark_eV": -6.7, "upper_mark_eV": -1.0}}, "states_at_the_fermi_level_per_eV_per_atom": 0.15, "mean_states_per_eV_per_atom_in_ranges_from_the_fermi_level": {"−1.5 to 0 eV": 0.76, "−0.3 to 0 eV": 0.38, "0 to 0.3 eV": 0.1, "0 to 1.5 eV": 0.25}, "shares_at_the_fermi_level_percent": {"Te 5p": 57, "Se 4p": 35, "Te 5s": 4, "the rest": 4}, "states_at_the_fermi_level_per_eV_per_atom_of_its_element": {"Te 5s": 0.011, "Te 5p": 0.17, "Se 4p": 0.1}}, "structure": {"origin_choice": 2, "cell": {"a": 5.511, "b": 11.278, "c": 6.527}, "sites": [["Te", "2a", 0.25, 0.25, 0.0632], ["Te", "4e", 0.25, 0.5742, 0.2884], ["Se", "2b", 0.25, 0.75, 0.5325], ["Se", "4e", 0.25, 0.0809, 0.8077]], "relaxed_in": "r²SCAN+rVV10", "starting_structure": "a calculated one from the Alexandria database"}, "ground_state": {"method": "r²SCAN+rVV10", "program": "our DFT code", "energy_above_hull_meV_per_atom": 131, "magnetic_order": "none"}, "notes_on_the_results": {"notes": ["Averaged over about 0.1 eV, the curve that gives the ranges' means has 0.079 at its own Fermi level, so the figures at the Fermi level depend much on how the states are smeared and sampled.", "Within 1.5 eV of the Fermi level the density of states, per eV and atom and averaged over about 0.1 eV, is highest (1.12) at the lower end of that range. Within 1.5 eV of the Fermi level it is lowest (0.061) at +0.05 eV.", "The remaining notes are on the crystal's structure and ground state.", "The crystal's relaxation moved far from the starting structure.", "Another structure of this formula, one from the Materials Project in space group P1, lies 129 meV per atom below the crystal.", "The ground state's bands, in r²SCAN+rVV10, touch or overlap only slightly, and that functional can close a real gap."]}, "run_times": {"this_property": ["Our DFT code, r²SCAN+rVV10 single point with density of states (12 atoms, 168 k-points, 720-point k-mesh for the density of states): 62 s on 16 vCPUs (AMD EPYC)."]}}